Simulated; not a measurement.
{"formula": "ZnSc2GeO6", "space_group": "R3", "property": "Raman spectrum", "method": {"name": "harmonic modes at Γ, from force constants, Born charges and Raman tensors by perturbation theory in r²SCAN, with Placzek's formula for a powder's areas at 532 nm and 300 K, off resonance", "program": "The DFT code, with our own scripts for the modes, their symmetries and their areas", "known_error": "In our tests on 40 insulators, half of 110 measured Raman lines were met within 1.4%, and nine in ten within 7%; the line of largest area was the one that is measured strongest in 8 of 10 crystals (whose spectra we took from memory), and no efficiency was set against a measured one."}, "notes": ["Strongest means of largest area. Widths aren't calculated, and a narrow line may stand taller.", "Only a few kinds of bond are examined in naming a mode's motion, so it may also stretch others.", "Stability away from Γ wasn't calculated.", "The remaining notes are on the crystal's structure and ground state.", "The gap in r²SCAN is typically 20 to 30% too narrow, by our tests."], "caution": "Some of these results are doubtful; see the notes after them.", "values": {"lines_allowed_by_symmetry": 18, "strongest_line_cm-1": 533, "strongest_line_percent_of_area": 12, "strongest_line_efficiency_1e-9_per_cm_per_sr": 39, "total_efficiency_1e-9_per_cm_per_sr": 330, "lines": [{"frequency_cm-1": 105, "symmetry": "A", "area_percent_of_strongest": 87, "kinetic_energy_and_motion": "Zn 70%, O 15%"}, {"frequency_cm-1": 190, "symmetry": "E", "area_percent_of_strongest": 24, "kinetic_energy_and_motion": "Zn 65%, O 20%"}, {"frequency_cm-1": 218, "symmetry": "A", "area_percent_of_strongest": 6, "kinetic_energy_and_motion": "Sc 61%, Ge 30%"}, {"frequency_cm-1": 249, "symmetry": "E", "area_percent_of_strongest": 49, "kinetic_energy_and_motion": "Sc 47%, Ge 26%, O 23%"}, {"frequency_cm-1": 278, "symmetry": "A", "area_percent_of_strongest": 21, "kinetic_energy_and_motion": "Sc 50%, O 48%"}, {"frequency_cm-1": 280, "symmetry": "E", "area_percent_of_strongest": 92, "kinetic_energy_and_motion": "O 52%, Sc 45%"}, {"frequency_cm-1": 331, "symmetry": "E", "area_percent_of_strongest": 40, "kinetic_energy_and_motion": "O 66%, Sc 26%"}, {"frequency_cm-1": 362, "symmetry": "E", "area_percent_of_strongest": 34, "kinetic_energy_and_motion": "O 51%, Sc 27%, Ge 21%"}, {"frequency_cm-1": 375, "symmetry": "A", "area_percent_of_strongest": 13, "kinetic_energy_and_motion": "O 40%, Sc 29%, Ge 29%"}, {"frequency_cm-1": 413, "symmetry": "A", "area_percent_of_strongest": 55, "kinetic_energy_and_motion": "O 87%"}, {"frequency_cm-1": 425, "symmetry": "E", "area_percent_of_strongest": 68, "kinetic_energy_and_motion": "O 83%"}, {"frequency_cm-1": 446, "symmetry": "E", "area_percent_of_strongest": 55, "kinetic_energy_and_motion": "O 83%"}, {"frequency_cm-1": 465, "symmetry": "A", "area_percent_of_strongest": 11, "kinetic_energy_and_motion": "O 78%, Sc 15%"}, {"frequency_cm-1": 533, "symmetry": "E", "area_percent_of_strongest": 100, "kinetic_energy_and_motion": "O 95%"}, {"frequency_cm-1": 546, "symmetry": "A", "area_percent_of_strongest": 8, "kinetic_energy_and_motion": "O 99%; stretches Ge–O"}, {"frequency_cm-1": 615, "symmetry": "E", "area_percent_of_strongest": 63, "kinetic_energy_and_motion": "O 97%"}, {"frequency_cm-1": 629, "symmetry": "A", "area_percent_of_strongest": 49, "kinetic_energy_and_motion": "O 100%"}, {"frequency_cm-1": 671, "symmetry": "A", "area_percent_of_strongest": 64, "kinetic_energy_and_motion": "O 99%; stretches Ge–O"}], "optical_modes_by_where_symmetry_allows_them": {"Raman and infrared": "9A + 9E"}, "mean_electronic_permittivity": 4.28}, "structure": {"cell": {"a": 5.185, "c": 13.893}, "sites": [["Zn", "3a", 0, 0, 0], ["Sc", "3a", 0, 0, 0.2218], ["Sc", "3a", 0, 0, 0.729], ["Ge", "3a", 0, 0, 0.5212], ["O", "9b", 0.0349, 0.3376, 0.1233], ["O", "9b", 0.0447, 0.6617, 0.2818]], "relaxed_in": "r²SCAN", "starting_structure": "a calculated one from the Alexandria database"}, "ground_state": {"method": "r²SCAN", "program": "dft", "energy_above_hull_meV_per_atom": 63, "magnetic_order": "none"}, "notes_on_the_results": {"notes": ["The line at 280 cm⁻¹ is 92% as strong as the strongest, so a small error could make them change places.", "For the three strongest lines, the sites with at least 15% of the kinetic energy are: O2 (52%) and O1 (43%) in the E line at 533 cm⁻¹; O1 (36%), Sc1 (28%), Sc2 (17%) and O2 (16%) in the E line at 280 cm⁻¹; Zn (70%) in the A line at 105 cm⁻¹. An element's sites are numbered in the structure's order.", "Polar modes are given at their transverse frequencies, with only the Raman area that is scattered within about 15 cm⁻¹ of those. Their longitudinal and oblique waves scatter at other frequencies, up to 725 cm⁻¹, and are left out of the lines, the total and the shares."]}, "run_times": {"this_property": ["r²SCAN DFPT Γ-point phonons, permittivity and Born charges with their ground state (10 atoms, 98 k-points, further k-points of its own for the field's response): 22 s on 16 vCPUs (Intel Xeon).", "r²SCAN DFPT Raman tensors and χ⁽²⁾ with their ground state (10 atoms, 3×3×3 k-mesh, 4×4×4 k-mesh for the density and further k-points of its own for the field's response): 57 s on 16 vCPUs (Intel Xeon).", "Together these used 21 vCPU-minutes."]}}